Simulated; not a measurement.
{"formula": "CuPtTaO6", "space_group": "P4_2nm", "property": "relaxed structure and formation energy", "method": {"name": "r²SCAN", "program": "our DFT code", "known_error": "On oxides and halides in our tests, it missed measured formation enthalpies by 0.07 eV per atom and volumes by 1% on average. Its competing phases and elements may have used any of our builds. Put on one zero, their energies agreed within 0.13 meV per atom in nine of ten, but about one magnetic run in fifty ended in another state."}, "notes": ["A learned potential took the relaxation's first steps, and DFT finished it. No distortion of lower symmetry was looked for, except any that an order of spins or orbitals brings, so the crystal may be unstable against one.", "The values with spin–orbit coupling rest on a further run, with no atom moved and the spins started along c. All the others leave it out. In our tests on six compounds, our DFT code and VASP differed by 0.01 eV per atom on average in the coupling's effect on the formation energy.", "The hull is built from a list of measured and predicted phases of these elements, in the same method. Most of those were relaxed by a learned potential and then loosely by DFT, which in a few left the potential's cell as it was.", "In our tests the cohesive energies of 22 transition metals missed by 0.4 eV per atom on average, and a compound carries its elements' errors in proportion.", "A label such as O1 counts that element's sites, in the structure's order.", "The formation energy is relative to fcc Cu, fcc Pt, bcc Ta and O₂ molecules.", "Our list of phases has no other structure of this formula, so none was compared.", "r²SCAN binds monovalent Cu in oxides too weakly against divalent Cu and the metal, by about 0.1 eV for each Cu atom in our test against measurement. So it makes Cu₂O unstable against CuO and Cu, though the real one is stable.", "Its gap is called direct or indirect in the zone of the magnetic cell, which is twice as large as the crystal's primitive cell and folds its bands.", "r²SCAN can choose the wrong magnetic order, or give one to a crystal that really has none."], "caution": "Some of these results are doubtful; see the notes after them.", "values": {"formation_energy_eV_per_atom": -1.534, "energy_above_hull_meV_per_atom": 50, "cohesive_energy_eV_per_atom": 5.38, "band_gap_eV": 0.32, "gap_is_direct": false, "least_direct_gap_eV": 0.39, "density_g_per_cm3": 9.13, "volume_Å3_per_atom": 10.82, "magnetic_order": "antiferromagnetic", "kind_of_order_is_decided_in_this_method": true, "net_moment_μB_per_formula_unit": 0.0, "formation_energy_with_spin_orbit_eV_per_atom": -1.545, "band_gap_with_spin_orbit_eV": 0.31, "dimensions_of_bonding": 3, "is_polar": true, "nearest_neighbours_Å": {"Ta–O": 1.96, "Cu–O": 1.97, "Pt–O": 1.97}, "neighbours": {"Cu": "6 O (2 at 1.97, 2 at 1.99 and 2 at 2.02 Å) [CuO₆ octahedron, angles 79 to 101°]", "Pt": "6 O (2 at 1.97, 2 at 1.99 and 2 at 2.02 Å) [PtO₆ octahedron, angles 79 to 101°]", "Ta": "6 O (2 at 1.96, 2 at 1.98 and 2 at 2.00 Å) [TaO₆ octahedron, angles 81 to 98°]", "O1": "1 Cu at 1.97 Å, 1 Ta at 1.98 Å and 1 Pt at 2.02 Å", "O2": "1 Cu at 1.99 Å, 1 Pt at 1.99 Å and 1 Ta at 2.00 Å", "O3": "1 Ta at 1.96 Å, 1 Pt at 1.97 Å and 1 Cu at 2.02 Å"}, "shortest_distances_of_other_pairs_Å": {"Cu–Ta": 3.05, "Pt–Ta": 3.06, "Cu–Pt": 3.07}, "lowest_mixture_of_other_formulas": [{"formula": "Ta2O5", "space_group": "C2/c", "share_of_atoms": 0.389, "formation_energy_eV_per_atom": -3.09, "structure_is_by_analogy": true}, {"formula": "PtO2", "space_group": "Pnnm", "share_of_atoms": 0.333, "formation_energy_eV_per_atom": -0.625, "structure_is_from": "the Materials Project"}, {"formula": "Cu3O4", "space_group": "P2_1/c", "share_of_atoms": 0.259, "formation_energy_eV_per_atom": -0.668, "structure_is_by_analogy": true}, {"formula": "O2", "space_group": "C2/m", "share_of_atoms": 0.018, "formation_energy_eV_per_atom": -0.028, "structure_is_from": "the Materials Project"}], "energy_above_that_mixture_meV_per_atom": 50}, "structure": {"cell": {"a": 4.608, "c": 9.173}, "sites": [["Cu", "2a", 0, 0, 0], ["Pt", "2a", 0, 0, 0.3348], ["Ta", "2a", 0, 0, 0.668], ["O", "4c", 0.1974, 0.1974, 0.5046], ["O", "4c", 0.1934, 0.1934, 0.1672], ["O", "4c", 0.1973, 0.1973, 0.8299]], "relaxed_in": "r²SCAN", "before_relaxation": {"source": "a calculated one from the Alexandria database", "space_group": "P4_2nm", "cell": {"a": 4.68, "c": 9.306}, "sites": [["Cu", "2a", 0, 0, 0], ["Pt", "2a", 0, 0, 0.3348], ["Ta", "2a", 0, 0, 0.6697], ["O", "4c", 0.194, 0.194, 0.5042], ["O", "4c", 0.1957, 0.1957, 0.1701], ["O", "4c", 0.2008, 0.2008, 0.8271]]}}, "notes_on_the_results": {"notes": ["Through its 6 O, Cu shares edges with 1 Pt and 1 Ta, and corners with 4 Pt and 4 Ta. Through its 6 O, Pt shares edges with 1 Cu and 1 Ta, and corners with 4 Cu and 4 Ta. Through its 6 O, Ta shares edges with 1 Cu and 1 Pt, and corners with 4 Cu and 4 Pt.", "Spin–orbit coupling changes the gap by at most a third, and on average narrows the direct gaps by under a third of the least one, so the bands are taken not to be inverted by it. Its band edges weren't searched for again with spin–orbit coupling, so its gap with that may be too wide.", "Without a U, the gap in r²SCAN of a compound with moments on an open d shell can be several times too narrow."]}, "run_times": {"relaxation_and_ground_state": ["The learned potential PET-MAD, first guess at the structure, which DFT may not use (18 atoms): 18 s on 4 vCPUs (AMD EPYC).", "Our DFT code, r²SCAN single point, 11 runs (18 atoms): from 14 s (100 k-points, light settings) to 25 s (150 k-points, spin-polarised, light settings) on 4 vCPUs (AMD EPYC), summing to 3.6 min.", "Our DFT code, r²SCAN single point, 9 runs (spin-polarised): from 10 s (36 atoms, 75 k-points, light settings) to 3.5 min (36 atoms, 256 k-points) on 16 vCPUs, summing to 7.1 min.", "Our DFT code, r²SCAN relaxation, 3 runs (spin-polarised): from 20 s (18 atoms, 192 k-points, 7 steps) to 99 s (36 atoms, 256 k-points, 5 steps) on 16 vCPUs (AMD EPYC), summing to 2.6 min.", "Our DFT code, r²SCAN single point with band energies, 4 runs (36 atoms, spin-polarised): from 51 s (45 k-points, bands at 15 k-points) to 5.4 min (256 k-points, bands at 27 k-points) on 16 vCPUs, summing to 12 min.", "Our DFT code, r²SCAN+SOC single point with band energies (36 atoms, 45 k-points, bands at 15 k-points): 4.6 min on 16 vCPUs (Intel Xeon).", "Together these used 7.3 vCPU-hours."]}}